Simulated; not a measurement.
{"formula": "BaHoAgSe2S", "space_group": "Cmcm", "property": "relaxed structure and formation energy", "method": {"name": "r²SCAN+rVV10", "program": "our DFT code"}, "notes": ["A learned potential took the relaxation's first steps, and DFT finished it. No distortion of lower symmetry was looked for, except any that an order of spins or orbitals brings, so the crystal may be unstable against one.", "The hull is built from a list of measured and predicted phases of these elements, in the same method. Most of those were relaxed by a learned potential and then loosely by DFT, which in a few left the potential's cell as it was.", "Our list of phases has no other structure of this formula, so none was compared.", "Ho is calculated as trivalent, with its 4f electrons held in the core, so their moment and levels are left out. Its PAW file is pslibrary's, regenerated with an added f projector that was set by agreement with VASP.", "Holding 4f in the core leaves false steps in formation energy from one lanthanide to the next. The energy above the hull mostly cancels these steps. A frozen 4f shell overstates the lanthanides' contraction. In our r²SCAN tests against measured cells, insulators' volumes were typically 2% too large with Pr or Nd and 1 to 2% too small with Dy to Tm, against 0.5% too large with Y, La or Lu.", "r²SCAN+rVV10 puts Cu's and Ag's filled d levels too high, so such a compound's gap is typically 0.6 to 1.1 eV too narrow, and can close."], "values": {"formation_energy_eV_per_atom": -1.866, "energy_above_hull_meV_per_atom": 0, "band_gap_eV": 1.63, "gap_is_direct": false, "least_direct_gap_eV": 2.03, "density_g_per_cm3": 6.56, "volume_Å3_per_atom": 25.33, "magnetic_order_without_4f_moments": "none", "dimensions_of_bonding": 3, "is_polar": false, "nearest_neighbours_Å": {"Ag–S": 2.53, "Ag–Se": 2.6, "Ho–S": 2.79, "Ba–S": 3.15}, "neighbours": {"Ag": "2 S at 2.53 Å, 2 Se at 2.60 Å and 4 Ho at 3.36 Å [AgS₂Se₂ tetrahedron]", "Ba": "2 S at 3.15 Å and 6 Se at 3.41 Å", "Ho": "2 S at 2.79 Å, 4 Se at 2.89 Å and 4 Ag at 3.36 Å [HoS₂Se₄ octahedron, angles 85 to 95°]", "Se": "1 Ag at 2.60 Å, 2 Ho at 2.89 Å and 3 Ba at 3.41 Å", "S": "2 Ag at 2.53 Å (112° apart), 2 Ho at 2.79 Å and 2 Ba at 3.15 Å"}, "shortest_distances_of_other_pairs_Å": {"Ag–Ba": 3.76}, "lowest_mixture_of_other_formulas": [{"formula": "BaHoAgSe3", "space_group": "Cmcm", "share_of_atoms": 0.5, "formation_energy_eV_per_atom": -1.813, "structure_is_by_analogy": true}, {"formula": "BaHo2S4", "space_group": "Pnma", "share_of_atoms": 0.292, "formation_energy_eV_per_atom": -2.515, "structure_is_from": "the Materials Project"}, {"formula": "BaAg2Se2", "space_group": "Pnma", "share_of_atoms": 0.208, "formation_energy_eV_per_atom": -1.047, "structure_is_by_analogy": true}], "energy_above_that_mixture_meV_per_atom": -8}, "structure": {"cell": {"a": 4.199, "b": 13.936, "c": 10.387}, "sites": [["Ag", "4c", 0, 0.4715, 0.25], ["Ba", "4c", 0, 0.7416, 0.25], ["Ho", "4a", 0, 0, 0], ["Se", "8f", 0, 0.3618, 0.0477], ["S", "4c", 0, 0.0731, 0.25]], "relaxed_in": "r²SCAN+rVV10", "before_relaxation": {"source": "a calculated one from the Open Quantum Materials Database", "space_group": "Cmcm", "cell": {"a": 4.24, "b": 14.157, "c": 10.516}, "sites": [["Ag", "4c", 0, 0.4707, 0.25], ["Ba", "4c", 0, 0.7411, 0.25], ["Ho", "4a", 0, 0, 0], ["Se", "8f", 0, 0.3624, 0.0475], ["S", "4c", 0, 0.0726, 0.25]]}}, "notes_on_the_results": {"notes": ["Through its 2 Se and 2 S, Ag shares edges with 3 Ba and 4 Ho, and corners with 2 Ag (Ag–S–Ag 112°) and 4 Ba. Through its 6 Se and 2 S, Ba shares faces with 2 Ba, edges with 3 Ag, 4 Ba and 6 Ho, and corners with 4 Ag and 4 Ho. Through its 4 Se and 2 S, Ho shares edges with 4 Ag, 6 Ba and 2 Ho, and corners with 4 Ba and 2 Ho (Ho–S–Ho 137°).", "The formation energy is relative to fcc Ag, bcc Ba, hcp Ho (taken without spin, though weak 5d moments would lower that metal by about 20 meV per atom in r²SCAN with 4f frozen), trigonal Se and orthorhombic S₈.", "No moments survive from a start with parallel spins.", "The band gap is indirect, from Γ to the zone-boundary point k = (0, 1, 0). The least direct gap lies at the zone-boundary point k = (0, 1, 0). Here k is in the reciprocal axes of the conventional cell."], "on_the_method": {"known_error": "On compounds with a large volume per atom in our tests, it missed measured formation enthalpies by 0.06 eV per atom and volumes by 1.7% on average. Its competing phases and elements may have used any of our builds. Put on one zero, their energies agreed within 0.13 meV per atom in nine of ten, but about one magnetic run in fifty ended in another state."}}, "run_times": {"relaxation_and_ground_state": ["The learned potential PET-OMat, first guess at the structure, which DFT may not use (12 atoms): 8 s on 4 vCPUs (AMD EPYC).", "Our DFT code, r²SCAN+rVV10 single point, 2 runs (12 atoms): 25 s (144 k-points) and 45 s (48 k-points, spin-polarised) on 4 vCPUs (Intel Xeon).", "Our DFT code, r²SCAN+rVV10 relaxation (12 atoms, 48 k-points, 6 steps): 12 s on 16 vCPUs (Intel Xeon).", "Our DFT code, r²SCAN+rVV10 single point with band energies (12 atoms, 48 k-points, bands at 52 k-points): 14 s on 16 vCPUs (Intel Xeon).", "Our DFT code, r²SCAN+rVV10 single point with band energies (12 atoms, 48 k-points, bands at 8 k-points): 29 s on 4 vCPUs (Intel Xeon).", "Together these used 14 vCPU-minutes."]}}